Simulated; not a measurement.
{"formula": "Rb2Pd3PtO6", "space_group": "R-3m", "property": "Bader charges", "method": {"name": "r²SCAN, with Bader's analysis of the density", "program": "our DFT code", "known_error": "In our tests on over 100 crystals, our DFT code's and VASP's mean charges of an element differed by 0.01 e in the median, and by about 0.3 e at most, in perchlorates, where our DFT code's match a calculation with all the electrons."}, "notes": ["A Bader charge is not an oxidation state: in a salt it's usually smaller, and in an alloy it also counts how the atoms share the space.", "Our own script averages the atoms' charges, and gives any maximum of the density on a bond between two like atoms of a non-metal or metalloid to those atoms.", "The values leave out spin–orbit coupling.", "The remaining notes are on the crystal's structure and ground state.", "In our tests on compounds of Rh, Ir, Pd, Pt or Au with oxygen or a halogen, the gap in r²SCAN was typically 30 to 50% narrower than HSE06's, which may itself be too wide."], "values": {"mean_charges_e": {"Rb": 0.87, "Pd": 0.82, "Pt": 1.52, "O": -0.95}, "mean_basin_volumes_Å3": {"Rb": 25.3, "Pd": 19.5, "Pt": 12.9, "O": 12.5}}, "structure": {"cell": {"a": 6.204, "c": 19.207}, "sites": [["Rb", "6c", 0, 0, 0.3291], ["Pd", "9d", 0.5, 0, 0.5], ["Pt", "3b", 0, 0, 0.5], ["O", "18h", 0.166, 0.834, 0.2176]], "relaxed_in": "r²SCAN", "starting_structure": "a calculated one, made by putting other elements into a structure from the Materials Project or the Crystallography Open Database and relaxing it with the learned potential PET-OMat"}, "ground_state": {"method": "r²SCAN", "program": "our DFT code", "energy_above_hull_meV_per_atom": 0, "magnetic_order": "none"}, "notes_on_the_results": {"notes": ["The basins leave out 8% of the cell, where the density is under 0.001 electrons per bohr³."]}, "run_times": {"this_property": ["Our DFT code, r²SCAN single point with Bader charges (12 atoms, 200 k-points): 23 s on 4 vCPUs (Intel Xeon)."]}}